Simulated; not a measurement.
{"formula": "Ti4Ta2Al3N3", "space_group": "C2/c", "property": "electric field gradients and quadrupole couplings", "method": {"name": "r²SCAN", "program": "dft", "known_error": "In our tests on 74 crystals, 83 quadrupole couplings of various elements lay typically 10% from the measured ones, and within 25% four times in five, though small ones can be far off."}, "notes": ["The gradients are for atoms at rest. Vzz is the tensor's principal value of largest size. A coupling is the size of eQVzz/h, for the isotope's tabulated quadrupole moment Q (Stone, IAEA, INDC(NDS)-0833, 2021). A site's number counts its element's sites in the structure's order.", "Spin–orbit coupling is left out, which can move the gradients at and beside Ta. In our tests it moved some heavy elements' by next to nothing, and Bi's in Bi₂Se₃ by over half."], "structure": {"cell": {"a": 8.954, "b": 5.171, "c": 14.094, "beta": 102.21}, "sites": [["Ti", "8f", 0.1122, 0.0829, 0.0871], ["Ti", "8f", 0.2207, 0.0836, 0.4129], ["Ta", "8f", 0.0535, 0.4163, 0.9099], ["Al", "4e", 0, 0.9231, 0.25], ["Al", "8f", 0.1698, 0.4135, 0.25], ["N", "4c", 0.25, 0.25, 0], ["N", "8f", 0.0846, 0.2464, 0.5]], "relaxed_in": "r²SCAN", "starting_structure": "a calculated one from the Open Quantum Materials Database"}, "values": {"sites": {"Ti1": {"Vzz_1e21_V_per_m2": 1.17, "asymmetry": 0.06, "isotope": "49Ti", "quadrupole_coupling_size_MHz": 7.01, "highest_NQR_line_MHz": 1.5}, "Ti2": {"Vzz_1e21_V_per_m2": 1.18, "asymmetry": 0.05, "isotope": "49Ti", "quadrupole_coupling_size_MHz": 7.05, "highest_NQR_line_MHz": 1.51}, "Ta": {"Vzz_1e21_V_per_m2": 8.41, "asymmetry": 0.01, "isotope": "181Ta", "quadrupole_coupling_size_MHz": 645, "highest_NQR_line_MHz": 138}, "Al1": {"Vzz_1e21_V_per_m2": -3.93, "asymmetry": 0.06, "Vzz_axis": "at 37° to its shortest bond (to Ti)", "isotope": "27Al", "quadrupole_coupling_size_MHz": 13.9, "highest_NQR_line_MHz": 4.17}, "Al2": {"Vzz_1e21_V_per_m2": -3.9, "asymmetry": 0.06, "Vzz_axis": "at 37° to its shortest bond (to Ti)", "isotope": "27Al", "quadrupole_coupling_size_MHz": 13.8, "highest_NQR_line_MHz": 4.14}, "N1": {"Vzz_1e21_V_per_m2": 0.35, "asymmetry": 0.52, "isotope": "14N", "quadrupole_coupling_size_MHz": 0.171, "highest_NQR_line_MHz": 0.151}, "N2": {"Vzz_1e21_V_per_m2": -0.26, "asymmetry": 0.76, "isotope": "14N", "quadrupole_coupling_size_MHz": 0.126, "highest_NQR_line_MHz": 0.119}}}, "ground_state": {"method": "r²SCAN", "program": "dft", "energy_above_hull_meV_per_atom": 75, "magnetic_order": "none"}, "notes_on_the_results": {"notes": ["By Löwdin's projections, Al1's p orbital along the axis of Vzz holds 1.02 electrons, and the two across it 0.70 each on average; Al2's p orbital along the axis of Vzz holds 1.02 electrons, and the two across it 0.70 each on average. These counts move charge from anions to cations, so they compare only between sites with like neighbours, and to about 0.03 electron. In our tests such counts followed large changes of a gradient, but not always those of about 10%.", "At Ti1, Ti2, Ta, N1 and N2, a coarser mesh of k-points may change the gradient by up to a quarter, or by 0.04 × 10²¹ V/m² where it is small."]}, "run_times": {"this_property": ["r²SCAN single point with electric field gradients, 2 runs (24 atoms): 13 s (300 k-points) and 22 s (576 k-points) on 16 vCPUs (AMD EPYC).", "r²SCAN single point (24 atoms, 300 k-points): 43 s on 16 vCPUs (Intel Xeon).", "Together these used 21 vCPU-minutes."]}}